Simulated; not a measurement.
{"subject": "Diffusion of Ni along the Σ9 (114)[1-10] symmetric tilt boundary of Rh (fcc)", "series": ["Solutes and the host's own atoms diffusing along the Σ9 (114)[1-10] symmetric tilt boundary of Rh (fcc), in which the moving element changes", "Diffusion of Ni along grain boundaries of Rh (fcc), in which the boundary changes", "Diffusion of Ni along the Σ9 (114)[1-10] symmetric tilt boundary of metals, in which the host changes"], "method": "Plane-wave PAW r²SCAN, at a cutoff of 480 eV, with no spin–orbit coupling, zero-point energy, tunnelling or entropy. The periodic cell has 216 sites and one defect, 10.7 Å from its images. Its size is fixed, as are the atoms at its second boundary, 12.3 Å away. The perfect crystal's cell has 108 sites, and meshes that are about as dense. A learned potential proposed the defect's forms and the hops between them, some of several atoms at once, within about 4.5 Å of the boundary. An optimiser of ours then relaxed on r²SCAN's forces the forms that might be lowest, and the forms and saddles of the lowest routes, aiming at 0.03 eV/Å, on 4 k-points and with a Gaussian smearing of 0.25 eV. Hops in which atoms pass from site to site in a ring round the cell were left out. Each relaxed hop was traced from end to end, in steps that move no atom by more than about 1 Å, so a short one may have no points but its ends and its top. No frequencies were calculated. Each energy is a single point on 20 k-points, with a search for lower electronic states, extrapolated from a smearing of 0.15 eV. There the program solves a few k-points and interpolates to the rest, and the search's trials take a coarser mesh. The other methods are such single points on r²SCAN's deciding structures, on 20 k-points, scaled to their own volume of Rh: PBEsol (360 eV, lengths × 0.9943) and RPBE (360 eV, lengths × 1.0142). Lengths, charges and moments are r²SCAN's. A route is a chain of hops that carries Ni on without end, at least partly along the named direction, and its migration barrier is its highest point over that defect's lowest form. A guest and its vacancy or extra atom travel together, within about half the cell's width, so routes on which they part are left out. Each activation energy counts from the lowest state in its own cell, so where the boundary binds the mover it can have a higher one than the crystal and still carry more. An activation energy adds the cost of forming that defect from the lowest state of Ni in the same cell, with the host's atoms taken from or given to the perfect crystal.", "known_errors": "In random cases without a gap, a second search, twice as hard and on another potential, changed the easiest direction's value by 0.03 eV on average (2% of the mean value), and by over 0.1 eV in 4 of 32, and the other direction's by 0.02 eV on average (1% of the mean value), and by over 0.1 eV in 3 of 32. In tests, mostly of metals' grain boundaries, a new search in a cell of about twice the area changed the easiest direction's value by 0.15 eV on average (8% of the mean value), and by over 0.1 eV in 7 of 12, and the other direction's by 0.13 eV on average (6% of the mean value), and by over 0.1 eV in 3 of 11. One ordered boundary or interface at 0 K isn't a real one, which is more disordered and has many routes.", "lab_check": "This sort missed its lab check, of activation energies in metals. Differences between guests in one metal were off by 0.41 eV, or 148% of their measured size. Differences between metals' self-diffusion were off by 0.50 eV, or 54% of their measured size. Most guests' measurements are of the triple product, which includes segregation, and were compared with the route's top over the guest in the perfect crystal. The median of three of our higher-energy boundaries stood for a polycrystal. Each was taken in its easiest direction, though a real polycrystal needs the harder ones too.", "clean_boundary": {"method": "r²SCAN", "crystal": "fcc", "sigma": 9, "disorientation_deg": 38.94, "energy_J_m2": 1.258, "excess_volume_A": 0.16, "work_of_separation_J_m2": 4.35, "roomiest_hole_radius_A": 2.01, "roomiest_hole_radius_in_the_bulk_A": 1.9, "repeat_in_coincidence_cells": 1, "found_by": "A search of 1,774 trials on interatomic potentials, ranked by the learned PET-MAD, varied the grains' slide, the boundary's number of atoms and its repeat, at the crystal's composition. r²SCAN relaxed the lowest candidates, and this is the lowest of those that ended soundly, or the simplest that ties with it. Another form lies within 3% of its energy."}, "in_the_perfect_crystal": [{"defect": "Ni on a site", "searched": {"PET-MAD": {"starts": 5, "forms": 1}, "r²SCAN": {"forms": 1}}, "forms": [{"form": "A", "Ni": {"neighbours_A": {"Rh": [2.67, 2.67, 2.67, 2.67, 2.67, 2.67, 2.67, 2.67, 2.67, 2.67, 2.67, 2.67]}, "next_atom_beyond_those_A": 3.79, "Voronoi_volume_A3": 13.4, "from_the_nearest_Rh_site_A": 0.0, "Bader_charge_e": 0.26, "moment_muB": 0.87}, "over_the_lowest_form_eV": {"r²SCAN": 0.0}}], "lowest_form_over_the_lowest_state_of_Ni_here_eV": {"r²SCAN": 0.0, "PBEsol": 0.0, "RPBE": 0.0}}, {"defect": "Ni in place of Rh, with one Rh vacancy", "searched": {"PET-MAD": {"starts": 20, "forms": 4, "paths": 9}, "r²SCAN": {"forms": 4, "paths": 2}}, "forms": [{"form": "A", "Ni": {"neighbours_A": {"Rh": [2.66, 2.66, 2.66, 2.67, 2.67, 2.67, 2.67, 2.67, 2.67, 2.67, 2.69, 2.69]}, "next_atom_beyond_those_A": 3.79, "Voronoi_volume_A3": 13.5, "from_the_nearest_Rh_site_A": 0.0, "Bader_charge_e": 0.25, "moment_muB": 0.81}, "emptiest_Rh_site_before_it_was_emptied": {"neighbours_A": {"Rh": [2.69, 2.69, 2.69, 2.69, 2.69, 2.69, 2.69, 2.69, 2.69, 2.69, 2.69, 2.69]}, "next_atom_beyond_those_A": 3.8, "Voronoi_volume_A3": 13.7}, "nearest_atom_to_that_site_now_A": 2.64, "Ni_to_that_A": 4.65, "over_the_lowest_form_eV": {"r²SCAN": 0.0}}, {"form": "B", "Ni": {"neighbours_A": {"Rh": [2.66, 2.66, 2.66, 2.66, 2.67, 2.67, 2.67, 2.67, 2.67, 2.67, 2.69, 2.69]}, "next_atom_beyond_those_A": 3.79, "Voronoi_volume_A3": 13.5, "from_the_nearest_Rh_site_A": 0.01, "Bader_charge_e": 0.28, "moment_muB": 0.91}, "emptiest_Rh_site_before_it_was_emptied": {"neighbours_A": {"Rh": [2.69, 2.69, 2.69, 2.69, 2.69, 2.69, 2.69, 2.69, 2.69, 2.69, 2.69, 2.69]}, "next_atom_beyond_those_A": 3.8, "Voronoi_volume_A3": 13.7}, "nearest_atom_to_that_site_now_A": 2.64, "Ni_to_that_A": 5.36, "over_the_lowest_form_eV": {"r²SCAN": 0.01}}, {"form": "C", "Ni": {"neighbours_A": {"Rh": [2.63, 2.63, 2.63, 2.63, 2.65, 2.65, 2.68, 2.68, 2.68, 2.68, 2.71]}, "next_atom_beyond_those_A": 3.74, "Voronoi_volume_A3": 14.3, "from_the_nearest_Rh_site_A": 0.03, "Bader_charge_e": 0.25, "moment_muB": 0.79}, "emptiest_Rh_site_before_it_was_emptied": {"neighbours_A": {"Rh": [2.69, 2.69, 2.69, 2.69, 2.69, 2.69, 2.69, 2.69, 2.69, 2.69, 2.69, 2.69]}, "next_atom_beyond_those_A": 3.8, "Voronoi_volume_A3": 13.7}, "nearest_atom_to_that_site_now_A": 2.63, "Ni_to_that_A": 2.65, "over_the_lowest_form_eV": {"r²SCAN": 0.05}}], "lowest_form_over_the_lowest_state_of_Ni_here_eV": {"r²SCAN": 1.8, "PBEsol": 2.03, "RPBE": 1.68}, "main_hops": [{"hop": 1, "between_forms": ["C", "C"], "atoms_that_move_A": [["Ni", 2.62]], "Ni_at_the_top": {"neighbours_A": {"Rh": [2.41, 2.41, 2.41, 2.41, 2.91, 2.91, 2.91, 2.91]}, "next_atom_beyond_those_A": 3.53, "Voronoi_volume_A3": 16.7, "Bader_charge_e": 0.37, "moment_muB": 1.08}, "top_over_its_two_ends_eV": {"r²SCAN": [1.12, 1.12]}, "top_over_the_lowest_form_eV": {"r²SCAN": 1.16}}, {"hop": 2, "between_forms": ["C", "C"], "atoms_that_move_A": [["Rh", 2.58]], "Rh_at_the_top": {"neighbours_A": {"Ni": [2.38], "Rh": [2.44, 2.47, 2.54, 2.78, 2.78, 3.04, 3.04]}, "next_atom_beyond_those_A": 3.4, "Voronoi_volume_A3": 17.1, "Bader_charge_e": 0.05, "moment_muB": 0.38}, "top_over_its_two_ends_eV": {"r²SCAN": [1.59, 1.59]}, "top_over_the_lowest_form_eV": {"r²SCAN": 1.63}}], "lowest_route_in_any_direction": {"hops_in_a_repeat": 4, "repeat_A": 2.69, "highest_hop": 2, "migration_barrier_eV": {"r²SCAN": 1.63, "PBEsol": 1.74, "RPBE": 1.52}}}, {"defect": "Ni as an interstitial, or on a site beside an interstitial Rh atom", "not_calculated": "The learned potential put this defect's forms, and any routes that it found, over 1 eV above another's."}], "at_the_boundary": [{"defect": "Ni on a site", "searched": {"PET-MAD": {"starts": 26, "forms": 10}, "r²SCAN": {"forms": 5}}, "forms": [{"form": "A", "Ni": {"height_A": 3.21, "neighbours_A": {"Rh": [2.52, 2.59, 2.59, 2.6, 2.6, 2.61, 2.61, 2.61, 2.65, 2.69, 2.69]}, "next_atom_beyond_those_A": 3.62, "Voronoi_volume_A3": 13.2, "from_the_nearest_Rh_site_A": 0.02, "Bader_charge_e": 0.22, "moment_muB": 0.68}, "over_the_lowest_form_eV": {"r²SCAN": 0.0}}, {"form": "B", "Ni": {"height_A": 2.25, "neighbours_A": {"Rh": [2.53, 2.57, 2.59, 2.61, 2.61, 2.63, 2.63, 2.65, 2.65, 2.68, 2.68]}, "next_atom_beyond_those_A": 3.66, "Voronoi_volume_A3": 13.3, "from_the_nearest_Rh_site_A": 0.01, "Bader_charge_e": 0.26, "moment_muB": 0.84}, "over_the_lowest_form_eV": {"r²SCAN": 0.02}}, {"form": "C", "Ni": {"height_A": 0.66, "neighbours_A": {"Rh": [2.54, 2.54, 2.55, 2.57, 2.58, 2.58, 2.67, 2.67, 2.69, 2.69, 3.0]}, "next_atom_beyond_those_A": 3.61, "Voronoi_volume_A3": 13.5, "from_the_nearest_Rh_site_A": 0.01, "Bader_charge_e": 0.24, "moment_muB": 0.78}, "over_the_lowest_form_eV": {"r²SCAN": 0.05}}], "lowest_form_over_the_lowest_state_of_Ni_here_eV": {"r²SCAN": 0.0, "PBEsol": 0.0, "RPBE": 0.0}}, {"defect": "Ni in place of Rh, with one Rh vacancy", "searched": {"PET-MAD": {"starts": 242, "forms": 215, "paths": 314}, "r²SCAN": {"forms": 22, "paths": 13, "further_tops_looked_at": 5}}, "forms": [{"form": "A", "Ni": {"height_A": 1.75, "neighbours_A": {"Rh": [2.55, 2.55, 2.58, 2.58, 2.61, 2.62, 2.66, 2.69, 2.69, 2.71, 2.79, 2.91]}, "next_atom_beyond_those_A": 3.69, "Voronoi_volume_A3": 13.2, "from_the_nearest_Rh_site_A": 0.02, "Bader_charge_e": 0.21, "moment_muB": 0.67}, "emptiest_Rh_site_before_it_was_emptied": {"height_A": 0.66, "neighbours_A": {"Rh": [2.57, 2.58, 2.58, 2.6, 2.63, 2.63, 2.69, 2.69, 2.71, 2.71, 3.01]}, "next_atom_beyond_those_A": 3.61, "Voronoi_volume_A3": 13.9}, "nearest_atom_to_that_site_now_A": 2.47, "Ni_to_that_A": 4.67, "over_the_lowest_form_eV": {"r²SCAN": 0.0}}, {"form": "B", "Ni": {"height_A": 3.2, "neighbours_A": {"Rh": [2.5, 2.58, 2.59, 2.59, 2.6, 2.6, 2.61, 2.61, 2.64, 2.68, 2.69]}, "next_atom_beyond_those_A": 3.62, "Voronoi_volume_A3": 13.1, "from_the_nearest_Rh_site_A": 0.02, "Bader_charge_e": 0.21, "moment_muB": 0.64}, "emptiest_Rh_site_before_it_was_emptied": {"height_A": 0.66, "neighbours_A": {"Rh": [2.57, 2.58, 2.58, 2.6, 2.63, 2.63, 2.69, 2.69, 2.71, 2.71, 3.01]}, "next_atom_beyond_those_A": 3.61, "Voronoi_volume_A3": 13.9}, "nearest_atom_to_that_site_now_A": 2.46, "Ni_to_that_A": 3.72, "over_the_lowest_form_eV": {"r²SCAN": 0.02}}, {"form": "C", "Ni": {"height_A": 3.23, "neighbours_A": {"Rh": [2.51, 2.56, 2.56, 2.57, 2.58, 2.58, 2.59, 2.61, 2.63, 2.66]}, "next_atom_beyond_those_A": 3.59, "Voronoi_volume_A3": 13.8, "from_the_nearest_Rh_site_A": 0.05, "Bader_charge_e": 0.21, "moment_muB": 0.6}, "emptiest_Rh_site_before_it_was_emptied": {"height_A": 3.2, "neighbours_A": {"Rh": [2.57, 2.62, 2.62, 2.62, 2.63, 2.63, 2.64, 2.64, 2.69, 2.69, 2.69]}, "next_atom_beyond_those_A": 3.63, "Voronoi_volume_A3": 13.6}, "nearest_atom_to_that_site_now_A": 2.4, "Ni_to_that_A": 2.72, "over_the_lowest_form_eV": {"r²SCAN": 0.04}}, {"form": "D", "Ni": {"height_A": 3.18, "neighbours_A": {"Rh": [2.52, 2.56, 2.56, 2.59, 2.59, 2.62, 2.62, 2.64, 2.68, 2.68]}, "next_atom_beyond_those_A": 3.63, "Voronoi_volume_A3": 14.4, "from_the_nearest_Rh_site_A": 0.02, "Bader_charge_e": 0.2, "moment_muB": 0.4}, "emptiest_Rh_site_before_it_was_emptied": {"height_A": 0.66, "neighbours_A": {"Rh": [2.57, 2.58, 2.58, 2.6, 2.63, 2.63, 2.69, 2.69, 2.71, 2.71, 3.01]}, "next_atom_beyond_those_A": 3.61, "Voronoi_volume_A3": 13.9}, "nearest_atom_to_that_site_now_A": 2.47, "Ni_to_that_A": 2.55, "over_the_lowest_form_eV": {"r²SCAN": 0.04}}, {"form": "E", "Ni": {"height_A": 1.74, "neighbours_A": {"Rh": [2.55, 2.55, 2.58, 2.59, 2.62, 2.63, 2.67, 2.69, 2.7, 2.7, 2.8, 2.89]}, "next_atom_beyond_those_A": 3.7, "Voronoi_volume_A3": 13.3, "from_the_nearest_Rh_site_A": 0.02, "Bader_charge_e": 0.21, "moment_muB": 0.68}, "emptiest_Rh_site_before_it_was_emptied": {"height_A": 2.24, "neighbours_A": {"Rh": [2.57, 2.6, 2.62, 2.64, 2.64, 2.67, 2.67, 2.67, 2.67, 2.69, 2.69]}, "next_atom_beyond_those_A": 3.67, "Voronoi_volume_A3": 13.7}, "nearest_atom_to_that_site_now_A": 2.41, "Ni_to_that_A": 4.38, "over_the_lowest_form_eV": {"r²SCAN": 0.06}}, {"form": "F", "Ni": {"height_A": 0.08, "neighbours_A": {"Rh": [2.53, 2.53, 2.54, 2.56, 2.62, 2.65, 2.7, 2.7, 2.81, 2.82, 2.84]}, "next_atom_beyond_those_A": 3.54, "Voronoi_volume_A3": 14.2, "from_the_nearest_Rh_site_A": 0.04, "Bader_charge_e": 0.22, "moment_muB": 0.75}, "emptiest_Rh_site_before_it_was_emptied": {"height_A": 1.08, "neighbours_A": {"Rh": [2.57, 2.58, 2.58, 2.67, 2.67, 2.69, 2.69, 2.83, 2.83, 2.83, 2.83, 2.9]}, "next_atom_beyond_those_A": 3.63, "Voronoi_volume_A3": 14.1}, "nearest_atom_to_that_site_now_A": 2.43, "Ni_to_that_A": 2.87, "over_the_lowest_form_eV": {"r²SCAN": 0.25}}, {"form": "G", "Ni": {"height_A": 1.13, "neighbours_A": {"Rh": [2.51, 2.52, 2.54, 2.61, 2.61, 2.67, 2.67, 2.75, 2.8, 2.88, 2.92]}, "next_atom_beyond_those_A": 3.55, "Voronoi_volume_A3": 14.3, "from_the_nearest_Rh_site_A": 0.09, "Bader_charge_e": 0.26, "moment_muB": 0.89}, "emptiest_Rh_site_before_it_was_emptied": {"height_A": 0.06, "neighbours_A": {"Rh": [2.59, 2.59, 2.63, 2.63, 2.67, 2.67, 2.69, 2.69, 2.83, 2.83, 2.85, 2.85]}, "next_atom_beyond_those_A": 3.61, "Voronoi_volume_A3": 14.0}, "nearest_atom_to_that_site_now_A": 2.48, "Ni_to_that_A": 2.9, "over_the_lowest_form_eV": {"r²SCAN": 0.29}}, {"form": "H", "Ni": {"height_A": 1.13, "neighbours_A": {"Rh": [2.46, 2.52, 2.52, 2.58, 2.6, 2.66, 2.78, 2.82, 2.86, 2.86, 2.95]}, "next_atom_beyond_those_A": 3.56, "Voronoi_volume_A3": 14.4, "from_the_nearest_Rh_site_A": 0.06, "Bader_charge_e": 0.26, "moment_muB": 0.91}, "emptiest_Rh_site_before_it_was_emptied": {"height_A": 1.08, "neighbours_A": {"Rh": [2.57, 2.58, 2.58, 2.67, 2.67, 2.69, 2.69, 2.83, 2.83, 2.83, 2.83, 2.9]}, "next_atom_beyond_those_A": 3.63, "Voronoi_volume_A3": 14.1}, "nearest_atom_to_that_site_now_A": 2.38, "Ni_to_that_A": 2.7, "over_the_lowest_form_eV": {"r²SCAN": 0.34}}], "lowest_form_over_the_lowest_state_of_Ni_here_eV": {"r²SCAN": 1.3, "PBEsol": 1.5, "RPBE": 1.22}, "main_hops": [{"hop": 1, "between_forms": ["C", "C"], "atoms_that_move_A": [["Ni", 2.75]], "Ni_at_the_top": {"height_A": 2.92, "neighbours_A": {"Rh": [2.35, 2.36, 2.5, 2.53, 2.53, 2.62, 2.62]}, "next_atom_beyond_those_A": 3.19, "Voronoi_volume_A3": 15.5, "Bader_charge_e": 0.3, "moment_muB": 0.87}, "top_over_its_two_ends_eV": {"r²SCAN": [0.81, 0.81]}, "top_over_the_lowest_form_eV": {"r²SCAN": 0.85}}, {"hop": 2, "between_forms": ["B", "D"], "atoms_that_move_A": [["Rh", 2.72]], "Rh_at_the_top": {"height_A": 0.95, "neighbours_A": {"Rh": [2.44, 2.47, 2.47, 2.5, 2.55, 2.78], "Ni": [2.79]}, "next_atom_beyond_those_A": 3.17, "Voronoi_volume_A3": 16.2, "Bader_charge_e": 0.03, "moment_muB": 0.16}, "top_over_its_two_ends_eV": {"r²SCAN": [0.95, 0.93]}, "top_over_the_lowest_form_eV": {"r²SCAN": 0.97}}, {"hop": 3, "between_forms": ["G", "F"], "atoms_that_move_A": [["Ni", 2.94]], "Ni_at_the_top": {"height_A": 0.55, "neighbours_A": {"Rh": [2.36, 2.4, 2.42, 2.52, 2.57, 2.8, 2.86, 2.88]}, "next_atom_beyond_those_A": 3.14, "Voronoi_volume_A3": 16.1, "Bader_charge_e": 0.31, "moment_muB": 0.91}, "top_over_its_two_ends_eV": {"r²SCAN": [0.73, 0.78]}, "top_over_the_lowest_form_eV": {"r²SCAN": 1.02}}, {"hop": 4, "between_forms": ["B", "C"], "atoms_that_move_A": [["Rh", 2.34]], "Rh_at_the_top": {"height_A": 2.01, "neighbours_A": {"Rh": [2.36, 2.48, 2.49]}, "next_atom_beyond_those_A": 2.89, "Voronoi_volume_A3": 17.3, "Bader_charge_e": 0.08, "moment_muB": 0.02}, "top_over_its_two_ends_eV": {"r²SCAN": [1.06, 1.04]}, "top_over_the_lowest_form_eV": {"r²SCAN": 1.07}}, {"hop": 5, "between_forms": ["H", "one that isn't listed"], "atoms_that_move_A": [["Rh", 2.25]], "Rh_at_the_top": {"height_A": 0.37, "neighbours_A": {"Ni": [2.35], "Rh": [2.52, 2.63, 2.7, 2.76, 2.96, 3.02]}, "next_atom_beyond_those_A": 3.06, "Voronoi_volume_A3": 17.5, "Bader_charge_e": 0.04, "moment_muB": 0.77}, "top_over_the_lowest_form_eV": {"r²SCAN": 1.21}}, {"hop": 6, "between_forms": ["one that isn't listed", "one that isn't listed"], "atoms_that_move_A": [["Rh", 2.41]], "Rh_at_the_top": {"height_A": 1.33, "neighbours_A": {"Rh": [2.37, 2.47, 2.72, 2.83], "Ni": [2.4]}, "next_atom_beyond_those_A": 3.02, "Voronoi_volume_A3": 16.9, "Bader_charge_e": 0.04, "moment_muB": 0.26}, "top_over_the_lowest_form_eV": {"r²SCAN": 1.23}}, {"hop": 7, "between_forms": ["H", "G"], "atoms_that_move_A": [["Rh", 2.83]], "Rh_at_the_top": {"height_A": 0.6, "neighbours_A": {"Rh": [2.43, 2.5, 2.52, 2.66, 2.75, 2.79, 2.88, 3.04], "Ni": [2.43]}, "next_atom_beyond_those_A": 3.49, "Voronoi_volume_A3": 16.3, "Bader_charge_e": 0.01, "moment_muB": 0.23}, "top_over_its_two_ends_eV": {"r²SCAN": [0.9, 0.96]}, "top_over_the_lowest_form_eV": {"r²SCAN": 1.25}}], "lowest_route_along_[1-10]": {"hops_in_a_repeat": 5, "repeat_A": {"[1-10]": 2.69, "[22-1]": 0.0}, "highest_hop": 4, "migration_barrier_eV": {"r²SCAN": 1.07, "PBEsol": 1.12, "RPBE": 0.97}}, "lowest_route_along_[22-1]": {"hops_in_a_repeat": 20, "repeat_A": {"[1-10]": 2.69, "[22-1]": 11.4}, "highest_hop": 7, "migration_barrier_eV": {"r²SCAN": 1.25, "PBEsol": 1.42, "RPBE": 1.21}}}, {"defect": "Ni as an interstitial, or on a site beside an interstitial Rh atom", "searched": {"PET-MAD": {"starts": 161, "forms": 44, "paths": 604}, "r²SCAN": {"forms": 8, "paths": 7, "further_tops_looked_at": 12}}, "forms": [{"form": "A", "Ni": {"height_A": 0.35, "neighbours_A": {"Rh": [2.19, 2.32, 2.32, 2.53, 2.53, 2.54, 2.54, 2.55]}, "next_atom_beyond_those_A": 2.95, "Voronoi_volume_A3": 11.8, "from_the_nearest_Rh_site_A": 1.21, "Bader_charge_e": 0.14, "moment_muB": 0.0}, "host_atoms_well_off_their_sites": 1, "over_the_lowest_form_eV": {"r²SCAN": 0.0}}, {"form": "B", "Ni": {"height_A": 0.85, "neighbours_A": {"Rh": [2.23, 2.28, 2.28, 2.36, 2.36, 2.51]}, "next_atom_beyond_those_A": 3.0, "Voronoi_volume_A3": 12.2, "from_the_nearest_Rh_site_A": 1.37, "Bader_charge_e": 0.16, "moment_muB": 0.0}, "host_atoms_well_off_their_sites": 1, "over_the_lowest_form_eV": {"r²SCAN": 0.01}}, {"form": "C", "Ni": {"height_A": 2.46, "neighbours_A": {"Rh": [2.21, 2.21, 2.29, 2.36, 2.36, 2.4]}, "next_atom_beyond_those_A": 3.12, "Voronoi_volume_A3": 12.2, "from_the_nearest_Rh_site_A": 1.7, "Bader_charge_e": 0.16, "moment_muB": 0.0}, "over_the_lowest_form_eV": {"r²SCAN": 0.08}}, {"form": "D", "Ni": {"height_A": 2.86, "neighbours_A": {"Rh": [2.22, 2.33, 2.43, 2.43, 2.57, 2.62, 2.76, 2.77]}, "next_atom_beyond_those_A": 3.14, "Voronoi_volume_A3": 13.2, "from_the_nearest_Rh_site_A": 0.75, "Bader_charge_e": 0.19, "moment_muB": 0.38}, "Rh_atom_farthest_off_a_site": {"height_A": 1.14, "neighbours_A": {"Ni": [2.22], "Rh": [2.39, 2.39, 2.44, 2.61, 2.64, 2.75, 2.84]}, "next_atom_beyond_those_A": 3.12, "Voronoi_volume_A3": 13.4, "from_the_nearest_Rh_site_A": 1.48}, "Ni_to_that_A": 2.22, "host_atoms_well_off_their_sites": 2, "over_the_lowest_form_eV": {"r²SCAN": 0.41}}, {"form": "E", "Ni": {"height_A": 0.1, "neighbours_A": {"Rh": [2.56, 2.56, 2.57, 2.58, 2.64, 2.66, 2.68, 2.73, 2.74, 2.82]}, "next_atom_beyond_those_A": 3.16, "Voronoi_volume_A3": 14.2, "from_the_nearest_Rh_site_A": 0.29, "Bader_charge_e": 0.24, "moment_muB": 0.73}, "Rh_atom_farthest_off_a_site": {"height_A": 1.73, "neighbours_A": {"Rh": [2.28, 2.33, 2.43, 2.55, 2.71, 2.76, 2.79, 2.8]}, "next_atom_beyond_those_A": 3.01, "Voronoi_volume_A3": 13.9, "from_the_nearest_Rh_site_A": 1.19}, "Ni_to_that_A": 3.21, "host_atoms_well_off_their_sites": 2, "over_the_lowest_form_eV": {"r²SCAN": 0.81}}], "lowest_form_over_the_lowest_state_of_Ni_here_eV": {"r²SCAN": 2.22, "PBEsol": 2.53, "RPBE": 2.14}, "main_hops": [{"hop": 1, "between_forms": ["D", "C"], "atoms_that_move_A": [["Ni", 2.06], ["Rh", 1.61]], "Ni_at_the_top": {"height_A": 3.36, "neighbours_A": {"Rh": [2.12, 2.26, 2.27, 2.35, 2.36]}, "next_atom_beyond_those_A": 2.72, "Voronoi_volume_A3": 11.8, "Bader_charge_e": 0.16, "moment_muB": 0.52}, "top_over_its_two_ends_eV": {"r²SCAN": [0.27, 0.61]}, "top_over_the_lowest_form_eV": {"r²SCAN": 0.69}}, {"hop": 2, "between_forms": ["B", "E"], "atoms_that_move_A": [["Rh", 2.74], ["Rh", 1.97], ["Ni", 1.66], ["Rh", 1.37]], "Ni_at_the_top": {"height_A": 0.22, "neighbours_A": {"Rh": [2.55, 2.6, 2.6, 2.6, 2.66, 2.7, 2.71, 2.79, 2.79, 2.79, 2.81, 2.95, 3.31]}, "next_atom_beyond_those_A": 3.77, "Voronoi_volume_A3": 14.1, "Bader_charge_e": 0.23, "moment_muB": 0.73}, "top_over_its_two_ends_eV": {"r²SCAN": [1.25, 0.46]}, "top_over_the_lowest_form_eV": {"r²SCAN": 1.27}}], "lowest_route_along_[1-10]": {"hops_in_a_repeat": 2, "repeat_A": {"[1-10]": 2.69, "[22-1]": 0.0}, "highest_hop": 1, "migration_barrier_eV": {"r²SCAN": 0.69, "PBEsol": 0.68, "RPBE": 0.62}}, "lowest_route_along_[22-1]": {"hops_in_a_repeat": 10, "repeat_A": {"[1-10]": 2.69, "[22-1]": 11.4}, "highest_hop": 2, "migration_barrier_eV": {"r²SCAN": 1.27, "PBEsol": 1.45, "RPBE": 1.14}}}], "result": {"in the perfect crystal": {"carried_in_r²SCAN_by": "Ni in place of Rh, with one Rh vacancy", "activation_energy_eV": {"r²SCAN": 3.43, "PBEsol": 3.77, "RPBE": 3.19}}, "along [1-10]": {"carried_in_r²SCAN_by": "Ni in place of Rh, with one Rh vacancy", "activation_energy_eV": {"r²SCAN": 2.37, "PBEsol": 2.61, "RPBE": 2.19}}, "along [22-1]": {"carried_in_r²SCAN_by": "Ni in place of Rh, with one Rh vacancy", "activation_energy_eV": {"r²SCAN": 2.55, "PBEsol": 2.91, "RPBE": 2.43}}, "segregation_energy_eV_negative_if_bound": {"r²SCAN": -0.21, "PBEsol": -0.26, "RPBE": -0.2}, "easiest_top_over_the_lowest_state_in_the_perfect_crystal_eV": {"r²SCAN": 2.16, "PBEsol": 2.36, "RPBE": 1.98}, "easiest_direction_less_the_perfect_crystal_eV": {"r²SCAN": -1.06, "PBEsol": -1.16, "RPBE": -1.0}, "agreement": "The methods agree on the sign. In r²SCAN, PBEsol and RPBE the activation energy is lower along the boundary. They span 0.16 eV, or 14% of the largest.", "with_the_segregation_energy_counted": {"about": "That difference plus the segregation energy is the change in the activation energy of the flux of Ni, while it's dilute and in equilibrium with the perfect crystal. A strongly bound one soon fills its sites, and then gains less.", "easiest_direction_less_the_perfect_crystal_eV": {"r²SCAN": -1.27, "PBEsol": -1.41, "RPBE": -1.21}, "agreement": "The methods agree on the sign. In r²SCAN, PBEsol and RPBE that flux has a lower activation energy along the boundary. They span 0.20 eV, or 14% of the largest."}, "log10_rates": {"about": "The common logarithm of (kT/h) exp(−E/kT), per second, with that activation energy as E. The prefactor is assumed, and entropies and correlation are left out, so it may be off by a few powers of ten.", "at_100_C": {"easiest direction": {"r²SCAN": -19.1, "PBEsol": -22.4, "RPBE": -16.7, "spread": 5.7}, "perfect crystal": {"r²SCAN": -33.4, "PBEsol": -38.0, "RPBE": -30.2, "spread": 7.8}}, "at_400_C": {"easiest direction": {"r²SCAN": -4.6, "PBEsol": -6.4, "RPBE": -3.2, "spread": 3.2}, "perfect crystal": {"r²SCAN": -12.5, "PBEsol": -15.1, "RPBE": -10.7, "spread": 4.4}}}}, "structures": {"of": "Ni in place of Rh, with one Rh vacancy, at the boundary, relaxed in r²SCAN", "cell_A": [[10.7498, 0.0, 0.0], [5.3749, 11.4019, 0.0], [0.0, 0.0, 24.5042]], "boundary_at_z_A": 12.25, "symbols": "Rh Rh Rh Rh Rh Rh Rh Rh Rh Rh Rh Rh Rh Rh Rh Rh Rh Rh Rh Rh Rh Rh Rh Rh Rh Rh Rh Rh Rh Rh Rh Rh Rh Rh Rh Rh Rh Rh Rh Rh Rh Rh Rh Rh Rh Rh Rh Rh Rh Rh Rh Rh Rh Rh Rh Rh Rh Rh Rh Rh Rh Rh Rh Rh Rh Rh Rh Rh Rh Rh Rh Rh Rh Rh Rh Rh Rh Rh Rh Rh Rh Rh Rh Rh Rh Rh Rh Rh Rh Rh Rh Rh Rh Rh Rh Rh Rh Rh Rh Rh Rh Rh Rh Rh Rh Rh Rh Rh Rh Rh Rh Rh Rh Rh Rh Rh Rh Rh Rh Rh Rh Rh Rh Rh Rh Rh Rh Rh Rh Rh Rh Rh Rh Rh Rh Rh Rh Rh Rh Rh Rh Rh Rh Rh Rh Rh Rh Rh Rh Rh Rh Rh Rh Rh Rh Rh Rh Rh Rh Rh Rh Rh Rh Rh Rh Rh Rh Rh Rh Rh Rh Rh Rh Rh Rh Rh Rh Rh Rh Rh Rh Rh Rh Rh Rh Rh Rh Rh Rh Rh Rh Rh Rh Rh Rh Rh Rh Rh Rh Rh Rh Rh Rh Rh Rh Rh Rh Rh Rh Rh Rh Rh Rh Rh Ni", "lowest_form_A": [[0.67, 2.84, 0.06], [0.67, 10.68, 0.66], [0.67, 6.33, 1.08], [2.02, 1.38, 1.73], [0.67, 7.08, 22.78], [2.02, 0.63, 23.42], [2.02, 4.98, 23.85], [2.02, 8.54, 24.44], [3.36, 2.84, 0.06], [3.36, 10.68, 0.66], [3.36, 6.33, 1.08], [4.7, 1.38, 1.73], [3.36, 7.08, 22.78], [4.7, 0.63, 23.42], [4.7, 4.98, 23.85], [4.7, 8.54, 24.44], [6.05, 2.84, 0.06], [6.05, 10.68, 0.66], [6.05, 6.33, 1.08], [7.39, 1.38, 1.73], [6.05, 7.08, 22.78], [7.39, 0.63, 23.42], [7.39, 4.98, 23.85], [7.39, 8.54, 24.44], [8.73, 2.84, 0.06], [8.73, 10.68, 0.66], [8.73, 6.33, 1.08], [10.08, 1.38, 1.73], [8.73, 7.08, 22.78], [10.08, 0.63, 23.42], [10.08, 4.98, 23.85], [10.08, 8.54, 24.44], [2.02, 4.12, 2.23], [0.67, 8.62, 2.24], [0.67, 11.06, 3.2], [2.02, 6.61, 3.38], [0.67, 2.26, 3.86], [2.02, 9.16, 4.45], [0.67, 4.72, 4.66], [2.02, 0.37, 5.34], [0.67, 7.22, 5.64], [2.02, 2.84, 6.15], [0.67, 9.87, 6.64], [2.02, 5.31, 6.94], [0.67, 0.96, 7.62], [2.02, 7.92, 7.82], [0.68, 3.42, 8.44], [2.02, 10.47, 8.89], [0.69, 6.02, 9.07], [0.68, 8.46, 10.02], [2.02, 1.57, 10.04], [0.67, 10.75, 11.19], [0.68, 6.39, 11.59], [0.7, 2.89, 12.15], [2.02, 8.53, 12.33], [2.01, 0.74, 12.88], [2.02, 5.07, 13.32], [0.67, 10.04, 13.95], [0.67, 7.28, 14.48], [2.02, 2.78, 14.47], [2.01, 0.34, 15.42], [0.67, 4.79, 15.62], [2.02, 9.15, 16.07], [0.67, 2.24, 16.68], [2.02, 6.69, 16.89], [0.67, 11.03, 17.56], [2.02, 4.18, 17.86], [0.67, 8.56, 18.36], [2.02, 1.53, 18.87], [0.67, 6.08, 19.17], [2.02, 10.43, 19.84], [0.67, 3.47, 20.05], [2.01, 7.97, 20.65], [0.67, 0.92, 21.12], [2.01, 5.36, 21.3], [2.02, 2.92, 22.26], [0.67, 9.82, 22.27], [4.7, 4.12, 2.23], [3.36, 8.62, 2.24], [3.36, 11.06, 3.2], [4.7, 6.61, 3.38], [3.36, 2.26, 3.86], [4.7, 9.16, 4.45], [3.36, 4.72, 4.68], [4.7, 0.37, 5.34], [3.36, 7.22, 5.64], [4.7, 2.84, 6.15], [3.36, 9.86, 6.64], [4.7, 5.31, 6.95], [3.35, 0.96, 7.63], [4.71, 7.92, 7.83], [3.36, 3.42, 8.46], [4.71, 10.45, 8.9], [3.34, 6.02, 9.07], [3.37, 8.45, 10.04], [4.7, 1.57, 10.04], [4.72, 4.37, 10.56], [3.36, 10.75, 11.18], [3.33, 6.38, 11.57], [3.34, 2.9, 12.15], [4.73, 8.43, 12.34], [4.69, 0.74, 12.89], [4.75, 5.15, 13.27], [3.38, 10.03, 13.94], [3.36, 7.28, 14.48], [4.7, 2.81, 14.46], [4.7, 0.35, 15.42], [3.36, 4.79, 15.6], [4.7, 9.14, 16.08], [3.36, 2.24, 16.67], [4.7, 6.68, 16.9], [3.36, 11.03, 17.56], [4.7, 4.18, 17.86], [3.36, 8.56, 18.36], [4.7, 1.53, 18.86], [3.36, 6.08, 19.17], [4.7, 10.43, 19.84], [3.36, 3.47, 20.05], [4.7, 7.97, 20.65], [3.36, 0.92, 21.12], [4.7, 5.36, 21.3], [4.7, 2.92, 22.26], [3.36, 9.82, 22.27], [7.39, 4.12, 2.24], [6.05, 8.62, 2.24], [6.05, 11.06, 3.2], [7.39, 6.61, 3.38], [6.04, 2.26, 3.86], [7.39, 9.16, 4.45], [6.05, 4.72, 4.66], [7.39, 0.37, 5.34], [6.05, 7.21, 5.64], [7.39, 2.84, 6.14], [6.04, 9.86, 6.64], [7.38, 5.31, 6.94], [6.05, 0.97, 7.61], [7.38, 7.93, 7.82], [6.04, 3.43, 8.45], [7.38, 10.46, 8.9], [6.04, 6.04, 9.11], [6.05, 8.41, 10.05], [7.39, 1.57, 10.05], [7.38, 4.37, 10.56], [6.05, 10.7, 11.21], [6.04, 2.87, 12.18], [7.36, 8.44, 12.33], [7.39, 0.73, 12.89], [7.34, 5.14, 13.27], [6.05, 10.01, 13.94], [6.05, 7.27, 14.47], [7.39, 2.81, 14.46], [7.4, 0.35, 15.42], [6.05, 4.8, 15.59], [7.39, 9.14, 16.08], [6.04, 2.24, 16.67], [7.39, 6.68, 16.9], [6.05, 11.03, 17.56], [7.39, 4.18, 17.86], [6.05, 8.56, 18.37], [7.39, 1.53, 18.86], [6.05, 6.08, 19.17], [7.39, 10.43, 19.84], [6.05, 3.47, 20.05], [7.39, 7.97, 20.65], [6.05, 0.92, 21.12], [7.39, 5.36, 21.3], [7.39, 2.92, 22.26], [6.05, 9.82, 22.27], [10.08, 4.12, 2.23], [8.73, 8.62, 2.24], [8.73, 11.06, 3.2], [10.08, 6.61, 3.38], [8.74, 2.26, 3.86], [10.08, 9.16, 4.45], [8.73, 4.72, 4.68], [10.08, 0.37, 5.34], [8.73, 7.22, 5.64], [10.08, 2.84, 6.14], [8.74, 9.86, 6.64], [10.08, 5.31, 6.94], [8.74, 0.96, 7.62], [10.08, 7.92, 7.82], [8.73, 3.42, 8.43], [10.08, 10.47, 8.89], [8.73, 6.03, 9.06], [8.73, 8.46, 10.03], [10.08, 1.56, 10.04], [10.07, 4.31, 10.52], [8.73, 10.75, 11.18], [8.75, 6.4, 11.58], [8.74, 2.86, 12.19], [10.07, 8.53, 12.32], [10.09, 0.73, 12.89], [10.07, 5.07, 13.32], [8.72, 10.03, 13.93], [8.74, 7.28, 14.48], [10.08, 2.78, 14.47], [10.08, 0.34, 15.43], [8.73, 4.79, 15.6], [10.07, 9.15, 16.07], [8.73, 2.24, 16.68], [10.08, 6.69, 16.89], [8.73, 11.03, 17.56], [10.07, 4.18, 17.86], [8.73, 8.56, 18.36], [10.08, 1.53, 18.86], [8.74, 6.08, 19.17], [10.08, 10.43, 19.84], [8.73, 3.47, 20.05], [10.08, 7.97, 20.65], [8.73, 0.92, 21.12], [10.08, 5.36, 21.3], [10.08, 2.92, 22.26], [8.73, 9.82, 22.27], [2.01, 4.32, 10.5]], "top_of_the_easiest_route_A": [[0.67, 2.84, 0.06], [0.67, 10.68, 0.66], [0.67, 6.33, 1.08], [2.02, 1.38, 1.73], [0.67, 7.08, 22.78], [2.02, 0.63, 23.42], [2.02, 4.98, 23.85], [2.02, 8.54, 24.44], [3.36, 2.84, 0.06], [3.36, 10.68, 0.66], [3.36, 6.33, 1.08], [4.7, 1.38, 1.73], [3.36, 7.08, 22.78], [4.7, 0.63, 23.42], [4.7, 4.98, 23.85], [4.7, 8.54, 24.44], [6.05, 2.84, 0.06], [6.05, 10.68, 0.66], [6.05, 6.33, 1.08], [7.39, 1.38, 1.73], [6.05, 7.08, 22.78], [7.39, 0.63, 23.42], [7.39, 4.98, 23.85], [7.39, 8.54, 24.44], [8.73, 2.84, 0.06], [8.73, 10.68, 0.66], [8.73, 6.33, 1.08], [10.08, 1.38, 1.73], [8.73, 7.08, 22.78], [10.08, 0.63, 23.42], [10.08, 4.98, 23.85], [10.08, 8.54, 24.44], [2.02, 4.12, 2.22], [0.67, 8.62, 2.24], [0.67, 11.06, 3.2], [2.02, 6.62, 3.38], [0.67, 2.26, 3.85], [2.02, 9.15, 4.45], [0.68, 4.72, 4.67], [2.01, 0.35, 5.34], [0.68, 7.22, 5.66], [2.02, 2.85, 6.12], [0.69, 9.84, 6.65], [2.04, 5.33, 6.98], [0.68, 0.98, 7.6], [2.04, 7.84, 7.89], [0.68, 3.45, 8.38], [2.01, 10.52, 8.88], [0.69, 8.46, 10.01], [2.02, 1.56, 10.05], [1.98, 4.26, 10.46], [0.68, 10.73, 11.19], [0.72, 6.37, 11.48], [0.67, 2.88, 12.18], [2.04, 8.44, 12.33], [2.02, 0.73, 12.89], [2.06, 5.16, 13.28], [0.69, 10.02, 13.94], [0.67, 7.29, 14.48], [2.02, 2.82, 14.46], [2.01, 0.35, 15.42], [0.68, 4.8, 15.6], [2.02, 9.15, 16.08], [0.68, 2.24, 16.68], [2.01, 6.68, 16.9], [0.67, 11.03, 17.57], [2.02, 4.18, 17.86], [0.67, 8.56, 18.37], [2.02, 1.53, 18.87], [0.67, 6.08, 19.17], [2.02, 10.43, 19.85], [0.67, 3.47, 20.05], [2.01, 7.97, 20.66], [0.67, 0.92, 21.12], [2.02, 5.36, 21.3], [2.02, 2.92, 22.26], [0.67, 9.82, 22.28], [4.7, 4.12, 2.24], [3.36, 8.62, 2.24], [3.36, 11.06, 3.2], [4.7, 6.62, 3.38], [3.36, 2.26, 3.85], [4.7, 9.16, 4.45], [3.36, 4.72, 4.66], [4.71, 0.35, 5.34], [3.35, 7.22, 5.66], [4.7, 2.85, 6.12], [3.35, 9.85, 6.65], [4.67, 5.32, 6.96], [3.36, 0.98, 7.61], [4.67, 7.89, 7.86], [3.36, 3.47, 8.4], [4.71, 10.52, 8.88], [3.38, 6.3, 10.24], [3.36, 8.65, 10.03], [4.71, 1.54, 10.05], [4.74, 4.23, 10.48], [3.36, 10.85, 11.18], [3.35, 2.87, 12.18], [4.67, 8.47, 12.33], [4.7, 0.72, 12.89], [4.65, 5.13, 13.29], [3.36, 10.01, 13.95], [3.36, 7.28, 14.47], [4.7, 2.8, 14.47], [4.71, 0.34, 15.42], [3.36, 4.81, 15.6], [4.7, 9.15, 16.08], [3.36, 2.24, 16.67], [4.7, 6.68, 16.9], [3.36, 11.03, 17.57], [4.7, 4.18, 17.86], [3.36, 8.56, 18.37], [4.7, 1.53, 18.87], [3.36, 6.08, 19.17], [4.7, 10.43, 19.85], [3.36, 3.47, 20.05], [4.7, 7.97, 20.66], [3.36, 0.92, 21.12], [4.7, 5.36, 21.3], [4.7, 2.93, 22.26], [3.36, 9.82, 22.27], [7.39, 4.13, 2.27], [6.04, 8.62, 2.24], [6.05, 11.06, 3.2], [7.39, 6.63, 3.38], [6.04, 2.26, 3.85], [7.39, 9.16, 4.46], [6.04, 4.73, 4.66], [7.39, 0.36, 5.33], [6.04, 7.22, 5.65], [7.39, 2.85, 6.12], [6.03, 9.86, 6.65], [7.38, 5.32, 6.93], [6.04, 0.97, 7.59], [7.38, 7.92, 7.82], [6.04, 3.43, 8.38], [7.39, 10.47, 8.88], [6.0, 6.03, 9.06], [6.04, 8.48, 10.02], [7.39, 1.6, 10.02], [7.4, 4.3, 10.51], [6.04, 10.77, 11.18], [5.98, 6.39, 11.55], [6.05, 2.87, 12.2], [7.38, 8.52, 12.32], [7.38, 0.74, 12.91], [7.37, 5.08, 13.31], [6.03, 10.02, 13.94], [6.05, 7.29, 14.48], [7.4, 2.8, 14.49], [7.39, 0.34, 15.44], [6.04, 4.8, 15.6], [7.39, 9.15, 16.08], [6.04, 2.24, 16.68], [7.39, 6.69, 16.89], [6.05, 11.03, 17.57], [7.38, 4.19, 17.85], [6.05, 8.56, 18.37], [7.39, 1.53, 18.87], [6.05, 6.08, 19.17], [7.39, 10.43, 19.84], [6.05, 3.47, 20.05], [7.39, 7.97, 20.65], [6.05, 0.92, 21.12], [7.39, 5.36, 21.3], [7.39, 2.93, 22.26], [6.05, 9.82, 22.28], [10.08, 4.12, 2.26], [8.73, 8.62, 2.24], [8.74, 11.06, 3.2], [10.08, 6.62, 3.39], [8.74, 2.26, 3.84], [10.08, 9.16, 4.46], [8.74, 4.72, 4.66], [10.07, 0.36, 5.34], [8.74, 7.22, 5.64], [10.08, 2.85, 6.12], [8.74, 9.86, 6.65], [10.09, 5.32, 6.94], [8.73, 0.98, 7.59], [10.1, 7.89, 7.84], [8.74, 3.44, 8.39], [10.08, 10.46, 8.89], [8.72, 6.03, 9.04], [8.74, 8.46, 10.02], [10.08, 1.6, 10.02], [10.08, 4.33, 10.49], [8.73, 10.75, 11.18], [8.73, 6.4, 11.57], [8.74, 2.87, 12.18], [10.1, 8.51, 12.32], [10.09, 0.74, 12.92], [10.1, 5.09, 13.3], [8.73, 10.02, 13.95], [8.74, 7.29, 14.47], [10.08, 2.8, 14.48], [10.08, 0.35, 15.44], [8.74, 4.8, 15.6], [10.08, 9.15, 16.08], [8.74, 2.24, 16.69], [10.08, 6.69, 16.89], [8.73, 11.04, 17.56], [10.08, 4.19, 17.85], [8.73, 8.56, 18.36], [10.08, 1.53, 18.87], [8.73, 6.08, 19.17], [10.08, 10.43, 19.84], [8.73, 3.47, 20.05], [10.08, 7.97, 20.65], [8.73, 0.92, 21.12], [10.08, 5.36, 21.3], [10.08, 2.93, 22.26], [8.73, 9.82, 22.28], [0.69, 6.0, 9.04]]}, "run_times": ["search for forms and paths on the learned potential PET-MAD, 19 runs (107 to 217 atoms): 2 to 1,704 s each on 8 vCPUs (AMD EPYC, Intel Xeon).", "search for forms and paths on the learned potential PET-MAD, 2 runs (215 to 217 atoms): 2,206 to 7,299 s each on 16 vCPUs (AMD EPYC).", "force constants on the learned potential PET-MAD, from which DFT's optimiser starts, 53 runs (215 to 217 atoms): 61 to 217 s each on 8 vCPUs (AMD EPYC, Intel Xeon).", "r²SCAN relaxations of forms, paths and saddles in the DFT code, 57 runs (215 to 217 atoms): 36 to 349 s each on one H100.", "r²SCAN single point, with a search for lower electronic states, in the DFT code, 33 runs (107 to 217 atoms): 32 to 104 s each on one H100.", "PBEsol stresses of the perfect crystal, for its lattice, in the DFT code (1 atoms): 6 s on 16 vCPUs (AMD EPYC).", "PBEsol single point, with a search for lower electronic states, in the DFT code, 15 runs (107 to 217 atoms): 19 to 43 s each on one H100.", "RPBE stresses of the perfect crystal, for its lattice, in the DFT code (1 atoms): 5 s on 16 vCPUs (AMD EPYC).", "RPBE single point, with a search for lower electronic states, in the DFT code, 15 runs (107 to 217 atoms): 21 to 49 s each on one H100.", "PBEsol single point, with a search for lower electronic states, in the DFT code (216 atoms): 39 s on one H200.", "RPBE single point, with a search for lower electronic states, in the DFT code (216 atoms): 42 s on one H200.", "r²SCAN relaxations of forms, paths and saddles in the DFT code (108 atoms): 452 s on 16 vCPUs (Intel Xeon 6975P-C).", "r²SCAN relaxations of forms, paths and saddles in the DFT code, 5 runs (107 atoms): 897 to 2,401 s each on 8 vCPUs (AMD EPYC 9755).", "PBEsol single point, with a search for lower electronic states, in the DFT code (108 atoms): 139 s on 8 vCPUs (AMD EPYC).", "RPBE single point, with a search for lower electronic states, in the DFT code (108 atoms): 259 s on 8 vCPUs (AMD EPYC)."]}